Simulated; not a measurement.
{"formula": "RbRuOsO6", "space_group": "Imma", "property": "Mössbauer parameters", "of": {"nucleus": "99Ru"}, "method": {"name": "r²SCAN", "program": "dft", "known_error": "In our tests its isomer shifts missed 11 measured ones by 0.06 mm/s on average, of a range of 1.9."}, "notes": ["The parameters are for atoms at rest. Velocities are for the γ ray of 89.4 keV. The coupling is eQVzz, for the excited level's tabulated quadrupole moment Q of +231 mb (Stone, IAEA, INDC(NDS)-0833, 2021).", "The hyperfine field rests on the calculated magnetic order, leaves out its orbital and dipolar parts, which can be as large, and isn't given as a value. In our tests on two oxides, with parallel spins, it was 0.9 and 2.9 times the measured one.", "The isomer shift is against Ru metal, from the density at the nucleus by a straight line that is fitted to the measured shifts of 11 sites. Four of those are complex ions, which we calculated in salts of our own choice. We haven't compared this nucleus's calculated couplings with measured ones.", "Spin–orbit coupling is left out, which can move the gradients at and beside Os. In our tests it moved some heavy elements' by next to nothing, and Bi's in Bi₂Se₃ by over half.", "The gradients are those of the magnetic state, whose order, uneven filling of the orbitals or slight distortion can give a site a gradient or an asymmetry that the structure's symmetry forbids.", "The gradient at Ru depends on how its open d shell is filled, which spin–orbit coupling, left out here, can change. In our tests on four salts of Fe with nearly degenerate d orbitals, the splittings were mostly 1.6 to 3 times too large.", "The remaining notes are on the crystal's structure and ground state.", "Without a U, r²SCAN can turn an insulating oxide or halide with moments into a metal.", "The magnetic orders were compared without spin–orbit coupling, which is strong on Ru and Os, and can change which is lowest.", "r²SCAN can give a metal moments that are too large, or that the real one lacks, and can choose the wrong order."], "caution": "The crystal's structure or ground state is in some doubt; see the notes after the results.", "values": {"sites": {"Ru": {"isomer_shift_mm_per_s": -0.03, "quadrupole_coupling_mm_per_s": -0.33, "Vzz_1e21_V_per_m2": -4.22, "asymmetry": 0.22, "Vzz_axis": "towards a neighbouring O", "contact_hyperfine_field_T": null}}}, "structure": {"cell": {"a": 7.092, "b": 7.191, "c": 10.105}, "sites": [["Rb", "4e", 0, 0.25, 0.6238], ["Ru", "4c", 0.25, 0.25, 0.25], ["Os", "4a", 0, 0, 0], ["O", "4e", 0, 0.25, 0.3155], ["O", "4e", 0, 0.25, 0.9356], ["O", "16j", 0.1888, 0.055, 0.1231]], "relaxed_in": "r²SCAN", "starting_structure": "a calculated one from the Alexandria database"}, "ground_state": {"method": "r²SCAN", "program": "dft", "energy_above_hull_meV_per_atom": 26, "magnetic_order": "antiferromagnetic"}, "notes_on_the_results": {"notes": ["At Ru the calculation gives a contact hyperfine field of size 35.9 T.", "By Löwdin's projections, Ru's d orbitals hold 6.03 electrons, and dxy + dx²−y² − (dxz + dyz)/2 − dz² is +0.08, with z along the axis of Vzz. These counts move charge from anions to cations, so they compare only between sites with like neighbours, and to about 0.03 electron. A positive imbalance makes Vzz more positive, but uneven p orbitals, which aren't counted, often outweigh it.", "The remaining notes are on the crystal's structure and ground state.", "In its magnetic order, a distortion shifts atoms by up to 0.07 Å, which is averaged out in the structure that is given."]}, "run_times": {"this_property": ["r²SCAN single point with electric field gradients, 2 runs (36 atoms, spin-polarised): 3.1 min (96 k-points) and 4.2 min (200 k-points) on 16 vCPUs (Intel Xeon).", "r²SCAN single point (36 atoms, 192 k-points, spin-polarised): 5.5 min on 16 vCPUs (Intel Xeon).", "Together these used 3.4 vCPU-hours."]}}